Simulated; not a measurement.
{"formula": "Ru5Rh7", "space_group": "Cmmm", "property": "plasma frequency and Fermi velocity", "method": {"name": "r²SCAN", "program": "The DFT code and BoltzTraP2 26.3.1", "known_error": "In our tests on 28 metals, its plasma frequencies missed the measured ones by 13% in the median and were mostly too high, most of all in the magnets Fe and FeSn, at 1.7 and 2.6 times the measured."}, "notes": ["BoltzTraP2 interpolated the bands from 3666 irreducible k-points. The sums over the Fermi surface are at 300 K, without spin–orbit coupling. The plasma frequency is Drude's, unscreened. All electrons are taken to have one mean free path λ, which isn't calculated. Correlations that make electrons heavier are left out."], "structure": {"cell": {"a": 5.363, "b": 16.109, "c": 3.786}, "sites": [["Ru", "2a", 0, 0, 0], ["Ru", "4f", 0.25, 0.25, 0.5], ["Ru", "4i", 0, 0.1669, 0], ["Rh", "2b", 0.5, 0, 0], ["Rh", "4i", 0, 0.3298, 0], ["Rh", "8q", 0.2457, 0.0835, 0.5]], "relaxed_in": "r²SCAN", "starting_structure": "a calculated one from the Alexandria database"}, "values": {"plasma_frequency_eV": 6.46, "rms_fermi_velocity_1e5_m_per_s": 4.89, "resistivity_times_mean_free_path_1e-16_ohm_m2": 6.4, "lowest_plasma_frequency_eV": 5.89, "highest_plasma_frequency_eV": 7.38, "resistivity_times_mean_free_path_along_best_axis_1e-16_ohm_m2": 5.09, "resistivity_times_mean_free_path_along_worst_axis_1e-16_ohm_m2": 7.56}, "ground_state": {"method": "r²SCAN", "program": "dft", "energy_above_hull_meV_per_atom": 37, "magnetic_order": "none"}, "notes_on_the_results": {"notes": ["The plasma frequency is 7.38 eV along a, 5.98 along b and 5.89 along c, with a root mean square of 6.46. On their own k-mesh, these sums have 0.91 states per eV and atom at the Fermi level.", "The resistivity times λ is 5.09 × 10⁻¹⁶ Ω m² along a, 7.13 along b and 7.56 along c, with a harmonic mean of 6.40."]}, "run_times": {"this_property": ["r²SCAN single point with band energies, 14 runs (12 atoms, 288 k-points): from 11 s (bands at 85 k-points) to 47 s (bands at 320 k-points) on 16 vCPUs, summing to 6.7 min.", "BoltzTraP2, band interpolation and Boltzmann transport, 4 runs (12 atoms): from 9 s (15 bands, 215 irreducible k-points) to 23 s (15 bands, 1,413 irreducible k-points) on 4 vCPUs (Intel Xeon), summing to 51 s.", "BoltzTraP2, band interpolation and Boltzmann transport (12 atoms, 15 bands, 3,666 irreducible k-points): 46 s on 32 vCPUs (AMD EPYC).", "Together these used 2.2 vCPU-hours."]}}